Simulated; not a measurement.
{"formula": "Cu2MgSiSe4", "space_group": "I-42m", "property": "relaxed structure and formation energy", "method": {"name": "r²SCAN", "program": "dft", "known_error": "On compounds other than oxides and halides in our tests, it missed measured formation enthalpies by 0.06 eV per atom and volumes by 1.6% on average. Its competing phases and elements may have used any of our builds. Put on one zero, their energies agreed within 0.13 meV per atom in nine of ten, but about one magnetic run in fifty ended in another state."}, "notes": ["A learned potential took the relaxation's first steps, and DFT finished it. No distortion of lower symmetry was looked for, except any that an order of spins or orbitals brings, so the crystal may be unstable against one.", "The hull is built from a list of measured and predicted phases of these elements, in the same method. Most of those were relaxed by a learned potential and then loosely by DFT, which in a few left the potential's cell as it was.", "In our tests the cohesive energies of 22 transition metals missed by 0.4 eV per atom on average, and a compound carries its elements' errors in proportion.", "The formation energy is relative to fcc Cu, hcp Mg, diamond Si and trigonal Se.", "r²SCAN puts Cu's and Ag's filled d levels too high, so such a compound's gap is typically 0.6 to 1.1 eV too narrow, and can close."], "structure": {"cell": {"a": 5.681, "c": 10.869}, "sites": [["Cu", "4d", 0, 0.5, 0.25], ["Mg", "2a", 0, 0, 0], ["Si", "2b", 0, 0, 0.5], ["Se", "8i", 0.228, 0.228, 0.3718]], "relaxed_in": "r²SCAN", "before_relaxation": {"source": "a calculated one from the Open Quantum Materials Database", "space_group": "I-42m", "cell": {"a": 5.733, "c": 10.981}, "sites": [["Cu", "4d", 0, 0.5, 0.25], ["Mg", "2a", 0, 0, 0], ["Si", "2b", 0, 0, 0.5], ["Se", "8i", 0.2283, 0.2283, 0.3714]]}}, "values": {"formation_energy_eV_per_atom": -0.64, "energy_above_hull_meV_per_atom": 15, "cohesive_energy_eV_per_atom": 3.68, "band_gap_eV": 1.24, "gap_is_direct": true, "least_direct_gap_eV": 1.24, "density_g_per_cm3": 4.69, "volume_Å3_per_atom": 21.92, "magnetic_order": "none", "dimensions_of_bonding": 3, "is_polar": false, "nearest_neighbours_Å": {"Si–Se": 2.3, "Cu–Se": 2.41, "Mg–Se": 2.59}, "neighbours": {"Cu": "4 Se at 2.41 Å [CuSe₄ tetrahedron]", "Mg": "4 Se at 2.59 Å [MgSe₄ tetrahedron, angles 107 to 115°]", "Si": "4 Se at 2.30 Å [SiSe₄ tetrahedron]", "Se": "1 Si at 2.30 Å, 2 Cu at 2.41 Å and 1 Mg at 2.59 Å"}, "shortest_distances_of_other_pairs_Å": {"Cu–Mg": 3.93, "Cu–Si": 3.93}, "lowest_mixture_of_other_formulas": [{"formula": "Cu3SiSe4", "space_group": "I-42m", "share_of_atoms": 0.5, "formation_energy_eV_per_atom": -0.36, "structure_is_from": "OQMD"}, {"formula": "Mg2SiSe4", "space_group": "Pnma", "share_of_atoms": 0.438, "formation_energy_eV_per_atom": -1.085, "structure_is_from": "the Materials Project"}, {"formula": "Cu", "share_of_atoms": 0.062}], "energy_above_that_mixture_meV_per_atom": 15}, "measured": ["Measured on Cu2MgSiSe4 (phase not stated): density 4.676 g/cm³ (single crystal, orthorhombic, calculated from X-ray cell).", "Measured on Cu2MgSiSe4 (orthorhombic, Pmn21): density 4.676 g/cm³ (single crystal, calculated from X-ray cell).", "Measured on MgCu2SiSe4 (Pmn21): volume 21.98 Å³/atom (293 K, diffraction)."], "notes_on_the_results": {"notes": ["Through its 4 Se, Cu shares corners with 4 Cu (Cu–Se–Cu 113°), 4 Mg and 4 Si. Through its 4 Se, Mg shares corners with 8 Cu and 4 Si. Through its 4 Se, Si shares corners with 8 Cu and 4 Mg.", "Another structure of this formula, a measured one (COD 1562595) in space group Pmn2_1, is level with the crystal, and has nearly the same volume.", "No moments survive from a start with parallel spins.", "The band gap is direct, at Γ."]}, "run_times": {"relaxation_and_ground_state": ["The learned potential PET-MAD, first guess at the structure, which DFT may not use (8 atoms): 11 s on 4 vCPUs (Intel Xeon).", "r²SCAN single point, 2 runs (8 atoms): 12 s (75 k-points, spin-polarised) and 12 s (245 k-points) on 4 vCPUs (AMD EPYC).", "r²SCAN relaxation (8 atoms, 75 k-points, 5 steps): 12 s on 4 vCPUs (AMD EPYC).", "r²SCAN single point with band energies, 2 runs (8 atoms, 75 k-points): 9 s (bands at 3 k-points) and 13 s (bands at 38 k-points) on 4 vCPUs (AMD EPYC).", "Together these used 4.6 vCPU-minutes."]}}